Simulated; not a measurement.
{"formula": "NaBrO2·3H2O", "space_group": "P-1", "property": "phonon spectrum", "method": {"name": "harmonic phonons by finite displacements in r²SCAN+rVV10", "program": "The DFT code for the forces and phonopy 4.13 for the interpolation, with our own scripts for the force constants and sums", "known_error": "In our tests of r²SCAN on insulators without moments, the highest optical frequency at Γ, without any longitudinal shift, was typically 1.3% from the measured one (91 crystals) and the entropy at 298 K 1.2% (62), with nine in ten within about 6 and 4%, but one soft polar mode was 30% too low."}, "notes": ["The force constants are from frozen waves at 8 distinct wavevectors, on a superlattice that is at least 10 Å across.", "The LO–TO splitting is from Born charges and ε∞ found by perturbation theory with r²SCAN.", "The optical frequencies at Γ are without the shift of the longitudinal modes.", "The sums over the modes are given whether or not the crystal survives to each temperature, and leave out anharmonicity and thermal expansion.", "An instability between the calculated wavevectors could be missed, as could a weak one to a uniform strain.", "The Debye temperature is that of a Debye spectrum with the same mean frequency, and can lie far from the usual one, which rests on the sound waves.", "The dispersion's lines are in the reciprocal axes of the conventional cell, and run from Γ up to the wave that doubles the primitive cell. A point with * is interpolated, which is least sure for the lowest branches, and can make a real mode imaginary. At ζ = 0 the longitudinal modes have their shift for that direction.", "Wavevectors q are in the reciprocal axes of the conventional cell.", "The remaining notes are on the crystal's structure and ground state.", "The gap in r²SCAN+rVV10 is typically 20 to 30% too narrow, by our tests."], "caution": "Some of these results are doubtful; see the notes after them.", "structure": {"cell": {"a": 5.262, "b": 6.392, "c": 8.77, "alpha": 72.18, "beta": 86.57, "gamma": 69.93}, "sites": [["Na", "2i", 0.2313, 0.0455, 0.0993], ["H", "2i", 0.0929, 0.9233, 0.6491], ["H", "2i", 0.1197, 0.8264, 0.4326], ["H", "2i", 0.2009, 0.1712, 0.7613], ["H", "2i", 0.2412, 0.5947, 0.0635], ["H", "2i", 0.3036, 0.3721, 0.7611], ["H", "2i", 0.3646, 0.7283, 0.9167], ["Br", "2i", 0.3728, 0.3376, 0.3804], ["O", "2i", 0.0097, 0.9259, 0.3336], ["O", "2i", 0.2181, 0.7523, 0.99], ["O", "2i", 0.3005, 0.6521, 0.6168], ["O", "2i", 0.3184, 0.2116, 0.8216], ["O", "2i", 0.3235, 0.3185, 0.1934]], "relaxed_in": "r²SCAN+rVV10", "starting_structure": "a calculated one from the Materials Project"}, "values": {"has_imaginary_modes": false, "highest_frequency_cm-1": 3579, "optical_frequencies_at_gamma_cm-1": [42, 54, 70, 73, 78, 96, 98, 108, 115, 134, 144, 148, 155, 165, 169, 187, 191, 196, 202, 206, 219, 233, 233, 244, 247, 252, 257, 263, 284, 290, 304, 326, 332, 339, 351, 590, 596, 607, 659, 660, 674, 675, 681, 693, 699, 704, 728, 737, 743, 745, 759, 771, 800, 826, 841, 853, 857, 1606, 1644, 1693, 1695, 1696, 1713, 3283, 3292, 3340, 3366, 3376, 3422, 3457, 3460, 3493, 3494, 3536, 3547], "highest_longitudinal_frequency_at_gamma_cm-1": 3579, "frequencies_at_zone_boundary_cm-1": {"q = (1/2, 1/2, 0)": [24, 42, 46, 59, 60, 78, 88, 99, 108, 114, 116, 118, 124, 137, 150, 155, 157, 163, 171, 184, 192, 196, 202, 214, 225, 236, 241, 250, 256, 257, 273, 276, 296, 313, 319, 335, 340, 351, 587, 596, 622, 648, 656, 670, 677, 687, 694, 700, 714, 717, 733, 752, 752, 771, 773, 813, 826, 844, 857, 868, 1606, 1643, 1685, 1698, 1699, 1721, 3285, 3288, 3337, 3370, 3382, 3419, 3466, 3470, 3492, 3498, 3536, 3550], "q = (0, 0, 1/2)": [27, 29, 44, 44, 61, 64, 77, 83, 93, 108, 109, 120, 122, 141, 144, 144, 161, 164, 175, 193, 194, 208, 216, 221, 239, 239, 243, 245, 254, 260, 268, 286, 304, 308, 316, 328, 349, 355, 585, 590, 639, 641, 659, 667, 680, 688, 696, 697, 718, 724, 747, 748, 750, 760, 762, 802, 837, 853, 854, 856, 1610, 1642, 1694, 1696, 1698, 1713, 3283, 3312, 3349, 3366, 3376, 3441, 3459, 3459, 3493, 3494, 3537, 3567], "q = (1/2, 0, 0)": [34, 40, 53, 60, 65, 71, 79, 79, 92, 99, 118, 119, 129, 132, 134, 137, 148, 171, 185, 185, 195, 210, 217, 228, 231, 235, 243, 245, 248, 264, 267, 276, 292, 313, 318, 324, 346, 355, 582, 613, 628, 632, 664, 669, 681, 681, 691, 700, 713, 727, 734, 741, 748, 761, 774, 805, 827, 854, 868, 870, 1606, 1645, 1693, 1694, 1698, 1713, 3281, 3293, 3336, 3366, 3376, 3432, 3458, 3466, 3497, 3499, 3535, 3553], "q = (1/2, 0, 1/2)": [34, 40, 53, 59, 64, 66, 79, 86, 88, 115, 117, 121, 121, 122, 131, 155, 163, 163, 173, 186, 193, 206, 212, 225, 231, 239, 244, 246, 252, 258, 271, 275, 293, 303, 327, 334, 344, 350, 590, 603, 615, 657, 657, 673, 676, 685, 693, 701, 711, 730, 733, 735, 741, 763, 771, 812, 827, 854, 862, 870, 1605, 1648, 1692, 1694, 1698, 1714, 3280, 3293, 3338, 3366, 3376, 3427, 3462, 3464, 3494, 3500, 3532, 3560], "q = (0, 1/2, 0)": [38, 40, 48, 51, 56, 75, 82, 94, 95, 108, 116, 130, 132, 137, 149, 160, 162, 169, 172, 183, 190, 197, 208, 215, 228, 230, 244, 257, 257, 264, 278, 282, 294, 313, 316, 321, 346, 359, 598, 617, 620, 631, 650, 665, 674, 684, 699, 705, 720, 728, 737, 747, 752, 758, 765, 802, 828, 835, 853, 864, 1606, 1648, 1683, 1693, 1700, 1721, 3278, 3311, 3342, 3371, 3384, 3435, 3456, 3465, 3505, 3507, 3537, 3548], "q = (1/2, 1/2, 1/2)": [38, 41, 60, 60, 61, 67, 84, 93, 104, 106, 118, 127, 138, 139, 141, 145, 152, 166, 167, 193, 195, 197, 200, 223, 230, 234, 236, 243, 252, 266, 268, 281, 285, 314, 325, 331, 338, 356, 593, 593, 629, 638, 654, 672, 676, 682, 689, 701, 723, 729, 737, 749, 750, 763, 773, 813, 823, 847, 854, 869, 1608, 1639, 1687, 1696, 1699, 1722, 3286, 3288, 3337, 3370, 3381, 3419, 3459, 3476, 3490, 3502, 3535, 3550], "q = (0, 1/2, 1/2)": [41, 41, 53, 58, 60, 66, 75, 86, 103, 104, 120, 126, 134, 140, 147, 155, 161, 164, 171, 187, 190, 198, 211, 223, 229, 231, 234, 243, 259, 265, 274, 282, 299, 301, 326, 331, 342, 356, 586, 610, 620, 649, 658, 670, 677, 682, 702, 716, 717, 725, 730, 745, 748, 759, 765, 800, 825, 844, 854, 861, 1605, 1651, 1677, 1697, 1700, 1721, 3279, 3301, 3348, 3371, 3381, 3431, 3458, 3461, 3498, 3508, 3532, 3559]}, "dispersion_cm-1": {"(ζ, 0, 0)": {"ζ = 0": [0, 0, 0, 42, 54, 70, 73, 78, 96, 99, 108, 116, 134, 144, 148, 158, 166, 169, 187, 193, 198, 202, 206, 220, 233, 236, 244, 247, 253, 263, 278, 284, 291, 304, 326, 332, 339, 351, 590, 596, 607, 659, 667, 674, 675, 693, 694, 704, 712, 728, 737, 743, 745, 759, 772, 810, 828, 853, 857, 873, 1606, 1647, 1694, 1695, 1696, 1713, 3283, 3296, 3340, 3366, 3376, 3439, 3457, 3460, 3494, 3503, 3536, 3564], "ζ = 1/4*": [27, 30, 46, 50, 59, 68, 76, 83, 91, 99, 112, 116, 127, 136, 141, 146, 156, 174, 180, 186, 205, 207, 219, 222, 229, 238, 240, 248, 252, 262, 269, 284, 290, 311, 321, 327, 339, 356, 587, 601, 619, 645, 665, 672, 679, 689, 691, 702, 711, 731, 735, 742, 746, 761, 771, 808, 827, 854, 859, 874, 1606, 1646, 1693, 1694, 1697, 1713, 3282, 3295, 3338, 3366, 3376, 3435, 3456, 3465, 3495, 3501, 3536, 3558], "ζ = 1/2": [34, 40, 53, 60, 65, 71, 79, 79, 92, 99, 118, 119, 129, 132, 134, 137, 148, 171, 185, 185, 195, 210, 217, 228, 231, 235, 243, 245, 248, 264, 267, 276, 292, 313, 318, 324, 346, 355, 582, 613, 628, 632, 664, 669, 681, 681, 691, 700, 713, 727, 734, 741, 748, 761, 774, 805, 827, 854, 868, 870, 1606, 1645, 1693, 1694, 1698, 1713, 3281, 3293, 3336, 3366, 3376, 3432, 3458, 3466, 3497, 3499, 3535, 3553]}, "(0, ζ, 0)": {"ζ = 0": [0, 0, 0, 46, 54, 70, 75, 78, 96, 98, 108, 117, 134, 144, 148, 158, 165, 169, 187, 192, 197, 202, 206, 219, 233, 244, 247, 249, 256, 263, 277, 287, 291, 304, 332, 332, 340, 351, 590, 596, 608, 659, 662, 674, 675, 685, 693, 704, 704, 728, 737, 745, 745, 759, 777, 803, 828, 845, 853, 857, 1606, 1650, 1695, 1695, 1696, 1713, 3283, 3309, 3349, 3366, 3376, 3452, 3457, 3471, 3494, 3508, 3536, 3547], "ζ = 1/4*": [26, 27, 34, 54, 61, 74, 78, 83, 94, 105, 112, 117, 134, 142, 147, 156, 160, 172, 178, 186, 193, 203, 208, 224, 230, 239, 245, 246, 259, 264, 277, 284, 291, 308, 323, 328, 343, 356, 595, 600, 618, 643, 657, 670, 675, 687, 696, 704, 712, 729, 738, 741, 750, 759, 772, 803, 828, 839, 853, 861, 1606, 1649, 1687, 1694, 1698, 1718, 3280, 3310, 3345, 3369, 3379, 3445, 3454, 3467, 3501, 3508, 3536, 3548], "ζ = 1/2": [38, 40, 48, 51, 56, 75, 82, 94, 95, 108, 116, 130, 132, 137, 149, 160, 162, 169, 172, 183, 190, 197, 208, 215, 228, 230, 244, 257, 257, 264, 278, 282, 294, 313, 316, 321, 346, 359, 598, 617, 620, 631, 650, 665, 674, 684, 699, 705, 720, 728, 737, 747, 752, 758, 765, 802, 828, 835, 853, 864, 1606, 1648, 1683, 1693, 1700, 1721, 3278, 3311, 3342, 3371, 3384, 3435, 3456, 3465, 3505, 3507, 3537, 3548]}, "(0, 0, ζ)": {"ζ = 0": [0, 0, 0, 42, 54, 70, 73, 78, 96, 101, 108, 115, 134, 144, 148, 155, 168, 169, 187, 192, 197, 202, 206, 220, 233, 233, 244, 247, 256, 263, 264, 284, 295, 304, 332, 333, 350, 351, 590, 596, 608, 659, 660, 674, 681, 692, 693, 700, 704, 728, 742, 745, 751, 759, 771, 803, 834, 853, 856, 857, 1609, 1644, 1695, 1696, 1696, 1713, 3283, 3312, 3349, 3366, 3376, 3442, 3457, 3461, 3493, 3494, 3536, 3568], "ζ = 1/4*": [17, 21, 35, 41, 59, 65, 76, 80, 94, 102, 109, 116, 133, 142, 145, 153, 159, 171, 179, 191, 194, 206, 210, 222, 233, 239, 243, 246, 255, 260, 267, 290, 292, 308, 324, 331, 349, 354, 588, 590, 621, 655, 660, 670, 681, 690, 694, 698, 709, 731, 742, 746, 751, 759, 768, 802, 835, 853, 855, 857, 1609, 1643, 1695, 1696, 1697, 1713, 3283, 3312, 3349, 3366, 3376, 3441, 3457, 3460, 3493, 3494, 3536, 3567], "ζ = 1/2": [27, 29, 44, 44, 61, 64, 77, 83, 93, 108, 109, 120, 122, 141, 144, 144, 161, 164, 175, 193, 194, 208, 216, 221, 239, 239, 243, 245, 254, 260, 268, 286, 304, 308, 316, 328, 349, 355, 585, 590, 639, 641, 659, 667, 680, 688, 696, 697, 718, 724, 747, 748, 750, 760, 762, 802, 837, 853, 854, 856, 1610, 1642, 1694, 1696, 1698, 1713, 3283, 3312, 3349, 3366, 3376, 3441, 3459, 3459, 3493, 3494, 3537, 3567]}}, "density_of_states": {"bin_width_cm-1": 200, "percent_of_modes": [27, 21, 2, 20, 6, 0, 0, 0, 8, 0, 0, 0, 0, 0, 0, 0, 6, 9]}, "mean_frequency_cm-1": 950, "mean_frequency_by_element_cm-1": {"Na": 200, "H": 1697, "Br": 147, "O": 363}, "debye_temperature_of_the_mean_frequency_K": 1822, "widest_gap_cm-1": 1556, "branch_groups": [{"branches": 38, "range_cm-1": [0, 360], "kinetic_energy_percent": {"O": 66, "Na": 16, "Br": 14}}, {"branches": 17, "range_cm-1": [581, 779], "kinetic_energy_percent": {"H": 74, "O": 21}}, {"branches": 5, "range_cm-1": [800, 876], "kinetic_energy_percent": {"H": 94}}, {"branches": 1, "range_cm-1": [1605, 1610], "kinetic_energy_percent": {"H": 94}}, {"branches": 1, "range_cm-1": [1639, 1651], "kinetic_energy_percent": {"H": 94}}, {"branches": 3, "range_cm-1": [1677, 1700], "kinetic_energy_percent": {"H": 94}}, {"branches": 1, "range_cm-1": [1712, 1722], "kinetic_energy_percent": {"H": 94}}, {"branches": 2, "range_cm-1": [3278, 3323], "kinetic_energy_percent": {"H": 94}}, {"branches": 3, "range_cm-1": [3336, 3384], "kinetic_energy_percent": {"H": 94}}, {"branches": 5, "range_cm-1": [3419, 3518], "kinetic_energy_percent": {"H": 94}}, {"branches": 1, "range_cm-1": [3531, 3537], "kinetic_energy_percent": {"H": 94}}, {"branches": 1, "range_cm-1": [3547, 3579], "kinetic_energy_percent": {"H": 94}}], "zero_point_energy_meV_per_atom": 176.6, "vibrational_free_energy_meV_per_atom": {"50 K": 176, "100 K": 174, "200 K": 165, "298 K": 150, "600 K": 76, "1000 K": -64}, "vibrational_entropy_J_per_K_mol_atoms": {"50 K": 2.2, "100 K": 5.8, "200 K": 12.2, "298 K": 17.3, "600 K": 28.6, "1000 K": 38.4}, "isochoric_heat_capacity_J_per_K_mol_atoms": {"50 K": 3.5, "100 K": 7.2, "200 K": 11.4, "298 K": 14.1, "600 K": 18.1, "1000 K": 20.4}, "isochoric_specific_heat_at_298_K_J_per_g_K": 0.968, "mean_on_site_force_constant_N_per_m": {"Na": 65, "H": 260, "Br": 309, "O": 396}, "rms_displacement_along_one_axis_at_298_K_Å": {"Na": 0.152, "H": 0.198, "Br": 0.194, "O": 0.171}, "rms_displacement_along_one_axis_at_0_K_Å": {"Na": 0.069, "H": 0.139, "Br": 0.06, "O": 0.078}, "rms_displacement_by_axis_at_298_K_Å": {"Na": {"a": 0.145, "b": 0.154, "c": 0.156}, "H": {"a": 0.204, "b": 0.194, "c": 0.202}, "Br": {"a": 0.198, "b": 0.225, "c": 0.167}, "O": {"a": 0.178, "b": 0.163, "c": 0.174}}}, "ground_state": {"method": "r²SCAN+rVV10", "program": "dft", "energy_above_hull_meV_per_atom": 70, "magnetic_order": "none"}, "notes_on_the_results": {"notes": ["The zone's boundary is listed only where a wave doubles the cell. The softest mode there has 70% of its kinetic energy on Br and 26% on O. Br moves furthest.", "The displacements are rough, since they rest on long waves that slide layers, chains or molecules past one another."]}, "run_times": {"this_property": ["r²SCAN+rVV10 single point, 352 runs: from 4 s (26 atoms, 64 k-points) to 21 s (52 atoms, 32 k-points) on 16 vCPUs, summing to 73 min.", "r²SCAN DFPT permittivity and Born charges with their ground state (26 atoms, 60 k-points, further k-points of its own for the field's response): 17 s on 16 vCPUs (AMD EPYC).", "phonopy, phonon spectrum and thermal properties from given force constants (26 atoms): 14 s on 4 vCPUs (AMD EPYC).", "phonopy, phonon density of states from given force constants (26 atoms): 6 s on 4 vCPUs (AMD EPYC).", "phonopy, phonon dispersion from given force constants (26 atoms): 2 s on 4 vCPUs (AMD EPYC).", "Together these used 19 vCPU-hours."]}}